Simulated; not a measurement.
{"formula": "Hf4AuInN2", "space_group": "P-6m2", "property": "Bader charges", "method": {"name": "r²SCAN, with Bader's analysis of the density", "program": "our DFT code", "known_error": "In our tests on over 100 crystals, our DFT code's and VASP's mean charges of an element differed by 0.01 e in the median, and by about 0.3 e at most, in perchlorates, where our DFT code's match a calculation with all the electrons."}, "notes": ["Sites are numbered by element in the order of the structure's list, and are given only where an element's atoms differ by 0.05 e or more.", "A Bader charge is not an oxidation state: in a salt it's usually smaller, and in an alloy it also counts how the atoms share the space.", "Our own script averages the atoms' charges, and gives any maximum of the density on a bond between two like atoms of a non-metal or metalloid to those atoms.", "Electrons between the atoms, as in an electride, count as an atom's unless the density has a maximum there.", "The values leave out spin–orbit coupling."], "values": {"mean_charges_e": {"Hf": 1.63, "Au": -1.54, "In": -0.92, "N": -2.02}, "charges_of_unlike_sites_e": {"Hf1": 1.45, "Hf2": 1.8}, "mean_basin_volumes_Å3": {"Hf": 13.8, "Au": 25.3, "In": 25.8, "N": 12.1}}, "structure": {"cell": {"a": 3.254, "c": 14.225}, "sites": [["Hf", "2g", 0, 0, 0.3291], ["Hf", "2h", "1/3", "2/3", 0.1555], ["Au", "1a", 0, 0, 0], ["In", "1d", "1/3", "2/3", 0.5], ["N", "2i", "2/3", "1/3", 0.2415]], "relaxed_in": "r²SCAN", "starting_structure": "a calculated one from the Open Quantum Materials Database"}, "ground_state": {"method": "r²SCAN", "program": "our DFT code", "energy_above_hull_meV_per_atom": 43, "magnetic_order": "none"}, "run_times": {"this_property": ["Our DFT code, r²SCAN single point with Bader charges (8 atoms, 900 k-points): 46 s on 4 vCPUs (AMD EPYC)."]}}